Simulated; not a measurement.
{"material": "amorphous La₀.₇Al₀.₃O₀.₉₁N₀.₃₉ on Ge", "family": "amorphous insulators on silicon, germanium and other cubic channels", "design": {"channel": "Ge", "host": "La", "guest": "Al", "share": 0.3, "nitrogen": 0.3}, "what": "one periodic stack of amorphous La₀.₇Al₀.₃O₀.₉₁N₀.₃₉ and Ge(001), with two interfaces", "formula": "Al16La37Ge88N25O58", "method": "A stack is periodic, with two abrupt interfaces on Ge(001), and has no native oxide, interlayer, hydrogen or fixed charge. The insulator has just enough extra anions to take the electrons of the faces' cut bonds. The insulator was melted and quenched between the faces by the learned potential PET-MAD, with every mass set to 25 u, under restraints that keep the channel whole, its back bonds free of anions, the anions apart and the film unpolarised. Then r²SCAN relaxed it for up to about eight steps at one k-point, with the channel's inner planes held, and lined up the two sides by the potentials at their atoms. The insulator's edges are medians over 6 cells of the glass alone, which PET-MAD quenched and r²SCAN relaxed. They are from PBE0 with 1/ε∞ of exact exchange, in one snapshot of PET-MAD's zero-point and 300 K vibrations. The channel's edges are HSE06's at r²SCAN's lattice, with the valence edge raised as spin–orbit coupling raises r²SCAN's. The code is our DFT code, but for the channel's lattice and spin–orbit shift and the glass's ε∞, which are VASP's.", "check_against_measurements": {"summary": "This method failed its check, against internal photoemission from one group on 12 channels and photoemission from seven groups on silicon. Between channels, a change in the insulator's conduction edge over the channel's valence edge was 0.68 eV off (root mean square), where 0.5 was allowed and predicting no change gives 0.70. A change of insulator was 0.69 eV off for electrons, against 0.64, and 0.87 for holes, against 0.92. Without silica, both were about twice as far off as predicting no change. Against internal photoemission, the conduction edges of insulators other than silica lay 0.5 eV too low on silicon, on average, and 0.5 eV too high on germanium. Barriers for holes were 0.7 eV too high on average, and Al₂O₃'s and HfO₂'s on silicon 0.9 to 2.3 eV too high. Nine of the alloy channels weren't compared, SiGe among them. The channel's gap, which the barrier for electrons subtracts, is unchecked, as are the density, the permittivity and the bonds.", "properties": {}}, "caveats": ["The potential feels no long-range field, and it sets where the ions near the interface end up, and so the interface's dipole. Melting eight pairs again in r²SCAN moved their mean barriers by up to 0.7 eV, and the standard errors leave that out.", "A stack has a gap if r²SCAN gives it over 0.3 eV at its one k-point. The others are averaged in, and the mean is unsound if they are the majority.", "By our own rule, a cell is partly crystallised if its cations' strongest Bragg peak is over half a perfect crystal's. Glassy ones have 0.15 to 0.4 of it, and some lie between.", "The hybrid's gaps of these glasses can miss those of real films by about 2 eV either way. Silica's is 9.9 eV against a measured 8.9 (Afanas'ev and Stesmans, 2000)."], "against_photoemission": "This very pair wasn't compared. In the check's Hf₂La₂O₇ on Ge, the insulator's conduction edge over the channel's valence edge is 0.71 eV above one group's measured value, and the barrier for holes is 0.65 eV below what follows from that group's gap of the insulator. Nitrogen moves the valence edge, and this design may miss by another amount.", "this_stack": {"electron_barrier_ev": 1.393, "hole_barrier_ev": 1.604, "r2scan_gap_at_one_k_point_ev": 0.434}, "mean_of_all_stacks": {"electron_barrier_ev": null, "hole_barrier_ev": null, "percent_with_a_gap": 20.0}, "partly_crystallised": false, "strongest_bragg_peak_of_the_cations": 0.234, "mean_atom_of_the_channel_faces": {"bonds_to_insulator_anions": 1.688, "bonds_to_insulator_cations": 0.062, "bonds_along_the_face": 0.25, "share_with_under_four_bonds": 0.062}, "largest_force_left_ev_angstrom": 0.571, "quench_ps": 13.8, "structure_from_learned_potential": {"lattice_angstrom": [[11.361, 0.0, 0.0], [0.0, 11.361, 0.0], [0.0, 0.0, 33.592]], "sites_fractional": [["Ge", 0.0359, 0.0048, 0.4139], ["Ge", 0.2125, 0.2265, 0.423], ["Ge", 0.9655, 0.4749, 0.4229], ["Ge", 0.3128, 0.7648, 0.4314], ["Ge", 0.5086, 0.9996, 0.4336], ["Ge", 0.813, 0.306, 0.4214], ["Ge", 0.5426, 0.487, 0.4199], ["Ge", 0.7299, 0.7201, 0.4235], ["Ge", 0.1173, 0.3754, 0.3806], ["Ge", 0.3814, 0.1233, 0.3861], ["Ge", 0.1534, 0.8582, 0.3801], ["Ge", 0.3899, 0.6146, 0.3837], ["Ge", 0.6507, 0.3628, 0.3754], ["Ge", 0.8849, 0.1292, 0.3805], ["Ge", 0.6229, 0.8788, 0.3847], ["Ge", 0.8748, 0.6225, 0.379], ["Ge", 0.0012, 0.2519, 0.3364], ["Ge", 0.2581, 0.0031, 0.3392], ["Ge", 0.005, 0.7512, 0.3393], ["Ge", 0.2516, 0.5005, 0.3408], ["Ge", 0.4996, 0.2466, 0.3398], ["Ge", 0.7514, 0.0003, 0.3406], ["Ge", 0.5037, 0.7501, 0.3399], ["Ge", 0.7544, 0.504, 0.3351], ["Ge", 0.125, 0.125, 0.2959], ["Ge", 0.375, 0.375, 0.2959], ["Ge", 0.125, 0.625, 0.2959], ["Ge", 0.375, 0.875, 0.2959], ["Ge", 0.625, 0.125, 0.2959], ["Ge", 0.875, 0.375, 0.2959], ["Ge", 0.625, 0.625, 0.2959], ["Ge", 0.875, 0.875, 0.2959], ["Ge", 0.0, 0.0, 0.2537], ["Ge", 0.25, 0.25, 0.2537], ["Ge", 0.0, 0.5, 0.2537], ["Ge", 0.25, 0.75, 0.2537], ["Ge", 0.5, 0.0, 0.2537], ["Ge", 0.75, 0.25, 0.2537], ["Ge", 0.5, 0.5, 0.2537], ["Ge", 0.75, 0.75, 0.2537], ["Ge", 0.125, 0.375, 0.2114], ["Ge", 0.375, 0.125, 0.2114], ["Ge", 0.125, 0.875, 0.2114], ["Ge", 0.375, 0.625, 0.2114], ["Ge", 0.625, 0.375, 0.2114], ["Ge", 0.875, 0.125, 0.2114], ["Ge", 0.625, 0.875, 0.2114], ["Ge", 0.875, 0.625, 0.2114], ["Ge", 0.0, 0.25, 0.1691], ["Ge", 0.25, 0.0, 0.1691], ["Ge", 0.0, 0.75, 0.1691], ["Ge", 0.25, 0.5, 0.1691], ["Ge", 0.5, 0.25, 0.1691], ["Ge", 0.75, 0.0, 0.1691], ["Ge", 0.5, 0.75, 0.1691], ["Ge", 0.75, 0.5, 0.1691], ["Ge", 0.125, 0.125, 0.1268], ["Ge", 0.375, 0.375, 0.1268], ["Ge", 0.125, 0.625, 0.1268], ["Ge", 0.375, 0.875, 0.1268], ["Ge", 0.625, 0.125, 0.1268], ["Ge", 0.875, 0.375, 0.1268], ["Ge", 0.625, 0.625, 0.1268], ["Ge", 0.875, 0.875, 0.1268], ["Ge", 0.0017, 0.9967, 0.085], ["Ge", 0.2501, 0.2558, 0.0817], ["Ge", 0.9989, 0.5007, 0.0833], ["Ge", 0.2548, 0.7524, 0.0856], ["Ge", 0.4957, 0.0027, 0.0859], ["Ge", 0.7466, 0.2555, 0.0825], ["Ge", 0.5054, 0.4915, 0.0817], ["Ge", 0.7546, 0.7497, 0.0838], ["Ge", 0.1288, 0.3904, 0.0379], ["Ge", 0.3871, 0.1324, 0.0413], ["Ge", 0.1339, 0.8777, 0.0425], ["Ge", 0.3793, 0.6265, 0.044], ["Ge", 0.6316, 0.3744, 0.0322], ["Ge", 0.8774, 0.1272, 0.0446], ["Ge", 0.6232, 0.8796, 0.0462], ["Ge", 0.8843, 0.6317, 0.0393], ["Ge", 0.0077, 0.2436, 0.0008], ["Ge", 0.2524, 0.0182, 0.9997], ["Ge", 0.0516, 0.7183, 0.0006], ["Ge", 0.2183, 0.5634, 0.0003], ["Ge", 0.5147, 0.2249, 0.9893], ["Ge", 0.7294, 0.0163, 0.0046], ["Ge", 0.5333, 0.7294, 0.0048], ["Ge", 0.7524, 0.5272, 0.9925], ["La", 0.4877, 0.9719, 0.9207], ["La", 0.0059, 0.3378, 0.5134], ["O", 0.137, 0.1398, 0.9891], ["O", 0.1367, 0.3986, 0.5603], ["O", 0.1294, 0.9101, 0.5111], ["La", 0.2501, 0.782, 0.9174], ["La", 0.6507, 0.012, 0.8141], ["La", 0.6804, 0.9549, 0.6772], ["O", 0.6118, 0.3048, 0.8851], ["Al", 0.5436, 0.6467, 0.9324], ["Al", 0.226, 0.4882, 0.9109], ["N", 0.2736, 0.579, 0.9515], ["La", 0.9823, 0.537, 0.7029], ["Al", 0.1291, 0.0665, 0.4992], ["N", 0.9798, 0.5226, 0.4732], ["O", 0.5798, 0.1037, 0.6437], ["N", 0.1112, 0.9675, 0.7654], ["O", 0.9092, 0.9685, 0.6263], ["O", 0.461, 0.0645, 0.806], ["La", 0.9962, 0.9923, 0.9584], ["N", 0.8408, 0.2236, 0.6164], ["O", 0.6129, 0.7095, 0.8901], ["La", 0.3834, 0.3993, 0.6742], ["La", 0.5183, 0.4527, 0.7702], ["Al", 0.5444, 0.8158, 0.5808], ["O", 0.6697, 0.7193, 0.5729], ["O", 0.5472, 0.8161, 0.6347], ["N", 0.2748, 0.9866, 0.9475], ["Al", 0.5172, 0.7467, 0.8476], ["N", 0.7818, 0.2845, 0.4736], ["La", 0.0532, 0.6828, 0.8413], ["La", 0.7808, 0.6831, 0.7999], ["N", 0.1829, 0.0414, 0.7425], ["La", 0.3366, 0.6995, 0.6273], ["La", 0.2296, 0.2053, 0.9228], ["N", 0.2602, 0.7009, 0.4772], ["O", 0.798, 0.9285, 0.968], ["O", 0.8735, 0.3519, 0.8796], ["O", 0.8007, 0.7476, 0.4686], ["Al", 0.8087, 0.733, 0.712], ["O", 0.1474, 0.8572, 0.8587], ["La", 0.3896, 0.0867, 0.6187], ["N", 0.6075, 0.8039, 0.8044], ["O", 0.6245, 0.6078, 0.4429], ["N", 0.8765, 0.6973, 0.6644], ["N", 0.1318, 0.1004, 0.4434], ["La", 0.7707, 0.1682, 0.9011], ["Al", 0.8631, 0.3816, 0.609], ["O", 0.2123, 0.1273, 0.8603], ["O", 0.6606, 0.9885, 0.8843], ["La", 0.7903, 0.6209, 0.5235], ["O", 0.7091, 0.4789, 0.8111], ["Al", 0.3345, 0.5306, 0.8458], ["O", 0.2258, 0.6062, 0.8746], ["La", 0.0201, 0.0324, 0.8407], ["O", 0.6283, 0.1063, 0.9737], ["Al", 0.6494, 0.3461, 0.4977], ["O", 0.3953, 0.8138, 0.756], ["O", 0.525, 0.3911, 0.4629], ["La", 0.7306, 0.2941, 0.6841], ["O", 0.2299, 0.3113, 0.4667], ["O", 0.8338, 0.4775, 0.9486], ["O", 0.0974, 0.4054, 0.9177], ["O", 0.9693, 0.4503, 0.641], ["O", 0.3643, 0.2938, 0.6068], ["La", 0.6747, 0.6432, 0.6393], ["O", 0.4636, 0.6037, 0.8332], ["O", 0.27, 0.0956, 0.523], ["O", 0.4909, 0.5404, 0.6365], ["O", 0.8856, 0.8601, 0.7294], ["Al", 0.2021, 0.0753, 0.6874], ["O", 0.8794, 0.3229, 0.7339], ["N", 0.9423, 0.2334, 0.9519], ["O", 0.6526, 0.7645, 0.7152], ["Al", 0.9462, 0.3777, 0.9261], ["O", 0.5892, 0.98, 0.7382], ["La", 0.0545, 0.5735, 0.5924], ["O", 0.2512, 0.5187, 0.6167], ["La", 0.0485, 0.8346, 0.6642], ["O", 0.3153, 0.182, 0.6845], ["Al", 0.998, 0.8418, 0.7669], ["O", 0.1532, 0.663, 0.6874], ["La", 0.2549, 0.6626, 0.7491], ["La", 0.0467, 0.737, 0.4747], ["Al", 0.476, 0.3569, 0.9059], ["Al", 0.5503, 0.8286, 0.753], ["O", 0.259, 0.5009, 0.8012], ["La", 0.3364, 0.891, 0.5189], ["La", 0.5568, 0.3992, 0.583], ["O", 0.5109, 0.9674, 0.5692], ["O", 0.1223, 0.7693, 0.6069], ["La", 0.8619, 0.3344, 0.8058], ["N", 0.5477, 0.3199, 0.714], ["O", 0.2494, 0.9686, 0.6523], ["O", 0.7248, 0.4395, 0.628], ["O", 0.8907, 0.4547, 0.5625], ["N", 0.3859, 0.4326, 0.5408], ["N", 0.0485, 0.6876, 0.7715], ["N", 0.4322, 0.2415, 0.9437], ["La", 0.6894, 0.1002, 0.5769], ["O", 0.9184, 0.8695, 0.8121], ["O", 0.0553, 0.1166, 0.6728], ["La", 0.3904, 0.2522, 0.5037], ["O", 0.3926, 0.5331, 0.7238], ["La", 0.4469, 0.146, 0.7394], ["O", 0.8076, 0.1502, 0.8254], ["O", 0.9516, 0.9244, 0.4491], ["N", 0.412, 0.7357, 0.5623], ["O", 0.8211, 0.1043, 0.6904], ["La", 0.8012, 0.8223, 0.9031], ["La", 0.3087, 0.9381, 0.8151], ["N", 0.6465, 0.6422, 0.9761], ["N", 0.9887, 0.1217, 0.5178], ["La", 0.2353, 0.2913, 0.8159], ["La", 0.9782, 0.1332, 0.7392], ["O", 0.9693, 0.7169, 0.539], ["N", 0.3301, 0.3921, 0.8795], ["O", 0.7907, 0.9695, 0.5385], ["O", 0.0381, 0.782, 0.9511], ["N", 0.4102, 0.8506, 0.8709], ["N", 0.919, 0.006, 0.8983], ["O", 0.469, 0.7727, 0.9555], ["O", 0.0422, 0.2334, 0.7983], ["O", 0.8163, 0.5971, 0.7373], ["La", 0.4335, 0.5949, 0.5081], ["Al", 0.9174, 0.113, 0.6459], ["La", 0.9764, 0.9168, 0.5614], ["La", 0.8245, 0.0635, 0.4804], ["N", 0.4103, 0.881, 0.4504], ["La", 0.7133, 0.4968, 0.8815], ["O", 0.5258, 0.5009, 0.9192], ["O", 0.4036, 0.2961, 0.7818], ["Al", 0.2786, 0.4066, 0.5804], ["N", 0.5945, 0.2404, 0.536], ["N", 0.8576, 0.6581, 0.8642], ["O", 0.6394, 0.4831, 0.5249]]}, "structure_after_r2scan": {"lattice_angstrom": [[11.361, 0.0, 0.0], [0.0, 11.361, 0.0], [0.0, 0.0, 33.592]], "sites_fractional": [["Ge", 0.0292, 0.0019, 0.414], ["Ge", 0.2019, 0.2224, 0.423], ["Ge", 0.9482, 0.4667, 0.4253], ["Ge", 0.2947, 0.7632, 0.4302], ["Ge", 0.4944, 0.9935, 0.4365], ["Ge", 0.8011, 0.2968, 0.4216], ["Ge", 0.5377, 0.4863, 0.4187], ["Ge", 0.7212, 0.7209, 0.4239], ["Ge", 0.1098, 0.3788, 0.3809], ["Ge", 0.3775, 0.1201, 0.3849], ["Ge", 0.1475, 0.8586, 0.3791], ["Ge", 0.3837, 0.6145, 0.3843], ["Ge", 0.6451, 0.3605, 0.3748], ["Ge", 0.8809, 0.1271, 0.3801], ["Ge", 0.6147, 0.8801, 0.3839], ["Ge", 0.8721, 0.6236, 0.3795], ["Ge", 0.9994, 0.2506, 0.3368], ["Ge", 0.2557, 0.0016, 0.339], ["Ge", 0.0025, 0.7497, 0.3388], ["Ge", 0.2493, 0.4984, 0.3407], ["Ge", 0.4959, 0.2444, 0.3391], ["Ge", 0.7486, 0.9983, 0.3403], ["Ge", 0.5007, 0.7471, 0.3402], ["Ge", 0.7526, 0.5027, 0.3359], ["Ge", 0.125, 0.125, 0.2959], ["Ge", 0.375, 0.375, 0.2959], ["Ge", 0.125, 0.625, 0.2959], ["Ge", 0.375, 0.875, 0.2959], ["Ge", 0.625, 0.125, 0.2959], ["Ge", 0.875, 0.375, 0.2959], ["Ge", 0.625, 0.625, 0.2959], ["Ge", 0.875, 0.875, 0.2959], ["Ge", 0.0, 0.0, 0.2537], ["Ge", 0.25, 0.25, 0.2537], ["Ge", 0.0, 0.5, 0.2537], ["Ge", 0.25, 0.75, 0.2537], ["Ge", 0.5, 0.0, 0.2537], ["Ge", 0.75, 0.25, 0.2537], ["Ge", 0.5, 0.5, 0.2537], ["Ge", 0.75, 0.75, 0.2537], ["Ge", 0.125, 0.375, 0.2114], ["Ge", 0.375, 0.125, 0.2114], ["Ge", 0.125, 0.875, 0.2114], ["Ge", 0.375, 0.625, 0.2114], ["Ge", 0.625, 0.375, 0.2114], ["Ge", 0.875, 0.125, 0.2114], ["Ge", 0.625, 0.875, 0.2114], ["Ge", 0.875, 0.625, 0.2114], ["Ge", 0.0, 0.25, 0.1691], ["Ge", 0.25, 0.0, 0.1691], ["Ge", 0.0, 0.75, 0.1691], ["Ge", 0.25, 0.5, 0.1691], ["Ge", 0.5, 0.25, 0.1691], ["Ge", 0.75, 0.0, 0.1691], ["Ge", 0.5, 0.75, 0.1691], ["Ge", 0.75, 0.5, 0.1691], ["Ge", 0.125, 0.125, 0.1268], ["Ge", 0.375, 0.375, 0.1268], ["Ge", 0.125, 0.625, 0.1268], ["Ge", 0.375, 0.875, 0.1268], ["Ge", 0.625, 0.125, 0.1268], ["Ge", 0.875, 0.375, 0.1268], ["Ge", 0.625, 0.625, 0.1268], ["Ge", 0.875, 0.875, 0.1268], ["Ge", 0.9973, 0.9993, 0.0858], ["Ge", 0.2462, 0.2573, 0.0822], ["Ge", 0.9956, 0.5017, 0.084], ["Ge", 0.2531, 0.7535, 0.0863], ["Ge", 0.4917, 0.0048, 0.0866], ["Ge", 0.7411, 0.2577, 0.0831], ["Ge", 0.5024, 0.4927, 0.0824], ["Ge", 0.7508, 0.7515, 0.0845], ["Ge", 0.1204, 0.3878, 0.0383], ["Ge", 0.376, 0.1283, 0.0417], ["Ge", 0.1258, 0.876, 0.0445], ["Ge", 0.3736, 0.6242, 0.045], ["Ge", 0.6221, 0.3738, 0.032], ["Ge", 0.8675, 0.1251, 0.0459], ["Ge", 0.6144, 0.8777, 0.0472], ["Ge", 0.8753, 0.6295, 0.0403], ["Ge", 0.995, 0.24, 0.0025], ["Ge", 0.2355, 0.0171, 0.0011], ["Ge", 0.0434, 0.7148, 0.0043], ["Ge", 0.2122, 0.5599, 0.0018], ["Ge", 0.5007, 0.222, 0.99], ["Ge", 0.7175, 0.0154, 0.0062], ["Ge", 0.5258, 0.7269, 0.0055], ["Ge", 0.7406, 0.5272, 0.9937], ["La", 0.4612, 0.9678, 0.9234], ["La", 0.9672, 0.32, 0.5159], ["O", 0.1228, 0.1377, 0.9912], ["O", 0.1117, 0.3759, 0.5596], ["O", 0.1092, 0.9003, 0.5115], ["La", 0.2217, 0.7787, 0.9193], ["La", 0.6198, 0.008, 0.8175], ["La", 0.6467, 0.9385, 0.676], ["O", 0.5901, 0.302, 0.8847], ["Al", 0.5225, 0.6408, 0.9336], ["Al", 0.2052, 0.4862, 0.9125], ["N", 0.2582, 0.5764, 0.9522], ["La", 0.9582, 0.5165, 0.6992], ["Al", 0.1105, 0.0567, 0.5], ["N", 0.9547, 0.5132, 0.4757], ["O", 0.5481, 0.0951, 0.646], ["N", 0.0971, 0.9812, 0.769], ["O", 0.9124, 0.9593, 0.6258], ["O", 0.4285, 0.0556, 0.8065], ["La", 0.9798, 0.9884, 0.959], ["N", 0.814, 0.2099, 0.6125], ["O", 0.5836, 0.6965, 0.8888], ["La", 0.3535, 0.3874, 0.6746], ["La", 0.4902, 0.4267, 0.772], ["Al", 0.525, 0.8005, 0.5811], ["O", 0.6579, 0.7141, 0.5769], ["O", 0.5187, 0.8003, 0.6355], ["N", 0.2503, 0.9842, 0.9486], ["Al", 0.4837, 0.7404, 0.8487], ["N", 0.76, 0.2692, 0.473], ["La", 0.0326, 0.6778, 0.8396], ["La", 0.7376, 0.6747, 0.8041], ["N", 0.1606, 0.037, 0.7441], ["La", 0.3198, 0.6753, 0.6233], ["La", 0.209, 0.2043, 0.9238], ["N", 0.2386, 0.6954, 0.4752], ["O", 0.7826, 0.9232, 0.9703], ["O", 0.8546, 0.3449, 0.8816], ["O", 0.7842, 0.7539, 0.4699], ["Al", 0.8045, 0.7313, 0.7152], ["O", 0.1135, 0.8523, 0.8625], ["La", 0.3589, 0.0734, 0.6197], ["N", 0.5732, 0.8028, 0.8071], ["O", 0.6226, 0.6035, 0.4423], ["N", 0.8541, 0.6776, 0.667], ["N", 0.1255, 0.0957, 0.4445], ["La", 0.7452, 0.1623, 0.904], ["Al", 0.8371, 0.3689, 0.609], ["O", 0.1736, 0.1285, 0.8628], ["O", 0.6342, 0.9843, 0.8875], ["La", 0.766, 0.6169, 0.5234], ["O", 0.6795, 0.4724, 0.8129], ["Al", 0.2971, 0.5261, 0.845], ["O", 0.1954, 0.6026, 0.8763], ["La", 0.9868, 0.0284, 0.8428], ["O", 0.6174, 0.1074, 0.9753], ["Al", 0.6294, 0.3387, 0.4962], ["O", 0.3753, 0.8142, 0.7526], ["O", 0.51, 0.3893, 0.4609], ["La", 0.6862, 0.2701, 0.6809], ["O", 0.2286, 0.3101, 0.465], ["O", 0.8192, 0.4718, 0.9502], ["O", 0.0797, 0.3999, 0.9204], ["O", 0.9499, 0.4333, 0.6385], ["O", 0.3422, 0.2728, 0.6056], ["La", 0.6547, 0.6293, 0.6418], ["O", 0.4182, 0.6072, 0.8297], ["O", 0.2476, 0.0846, 0.5256], ["O", 0.4702, 0.5231, 0.6372], ["O", 0.8867, 0.8656, 0.7237], ["Al", 0.162, 0.0825, 0.6867], ["O", 0.8284, 0.299, 0.7344], ["N", 0.928, 0.2269, 0.9538], ["O", 0.6466, 0.7554, 0.7212], ["Al", 0.9289, 0.3699, 0.9277], ["O", 0.5703, 0.9738, 0.7387], ["La", 0.0356, 0.5565, 0.589], ["O", 0.2302, 0.4937, 0.6159], ["La", 0.0355, 0.8162, 0.6629], ["O", 0.2808, 0.1792, 0.6848], ["Al", 0.9707, 0.8516, 0.7677], ["O", 0.1255, 0.6341, 0.6899], ["La", 0.2446, 0.6539, 0.7483], ["La", 0.0271, 0.7288, 0.4748], ["Al", 0.4552, 0.354, 0.9062], ["Al", 0.5301, 0.8254, 0.7547], ["O", 0.2052, 0.4972, 0.8036], ["La", 0.3153, 0.876, 0.5196], ["La", 0.5332, 0.3957, 0.5812], ["O", 0.4832, 0.9524, 0.5711], ["O", 0.1196, 0.7429, 0.6076], ["La", 0.8301, 0.3264, 0.8069], ["N", 0.5165, 0.3011, 0.7165], ["O", 0.2075, 0.9654, 0.6567], ["O", 0.7028, 0.4265, 0.6308], ["O", 0.8598, 0.4456, 0.5629], ["N", 0.3616, 0.4151, 0.5401], ["N", 0.079, 0.7421, 0.7764], ["N", 0.4168, 0.2359, 0.9445], ["La", 0.6574, 0.0924, 0.575], ["O", 0.8738, 0.8805, 0.807], ["O", 0.0199, 0.1339, 0.6751], ["La", 0.3742, 0.2332, 0.5037], ["O", 0.3773, 0.5158, 0.7257], ["La", 0.4141, 0.1288, 0.7393], ["O", 0.7791, 0.1441, 0.828], ["O", 0.9415, 0.9178, 0.4472], ["N", 0.4007, 0.7152, 0.5589], ["O", 0.7895, 0.0855, 0.685], ["La", 0.7738, 0.8164, 0.9059], ["La", 0.2817, 0.9225, 0.8163], ["N", 0.6363, 0.6415, 0.9752], ["N", 0.9644, 0.1055, 0.516], ["La", 0.1948, 0.2862, 0.8164], ["La", 0.9235, 0.1193, 0.7378], ["O", 0.9486, 0.7065, 0.5399], ["N", 0.3083, 0.391, 0.8798], ["O", 0.7611, 0.9626, 0.5378], ["O", 0.0209, 0.7762, 0.9554], ["N", 0.3818, 0.8467, 0.8736], ["N", 0.8927, 0.9996, 0.9001], ["O", 0.4549, 0.769, 0.9576], ["O", 0.0078, 0.2252, 0.7941], ["O", 0.8448, 0.6181, 0.7486], ["La", 0.4021, 0.5722, 0.5029], ["Al", 0.8936, 0.1045, 0.6433], ["La", 0.9479, 0.912, 0.5594], ["La", 0.801, 0.0457, 0.4779], ["N", 0.3899, 0.879, 0.4504], ["La", 0.697, 0.4908, 0.8851], ["O", 0.5079, 0.4938, 0.9221], ["O", 0.3548, 0.2818, 0.7799], ["Al", 0.2541, 0.3826, 0.5792], ["N", 0.573, 0.2338, 0.5346], ["N", 0.8339, 0.6579, 0.8651], ["O", 0.6185, 0.4758, 0.5235]]}, "definitions": "The barrier for holes is the channel's valence edge less the insulator's, and that for electrons is the insulator's conduction edge less the channel's. By our own rule, the glass's valence edge passes over one filled level for every 20 anions, which in oxides usually puts it 0.2 to 0.7 eV under the highest, and with nitrogen can put it further. Its conduction edge passes over up to as many empty levels that are spread over fewer than ten atoms.", "notes_on_the_results": {"why_null": "Most of this design's stacks have no gap, so charge can cross their interfaces and pin the line-up. The mean barriers are left null, as are those of each stack with no gap."}, "run_times": ["r²SCAN and HSE06 on the channel's crystal in our DFT code (8 atoms): 44 s on 16 vCPUs (Intel Xeon).", "melt, quench and vibrations of the glass with PET-MAD, 6 runs (99 atoms): 1,739 to 2,345 s each on 4 vCPUs (AMD EPYC).", "r²SCAN relaxation of the glass in our DFT code, 6 runs (99 atoms): 188 to 431 s each on 16 vCPUs (AMD EPYC).", "levels of the glass in our DFT code, once with HSE06 and twice with dielectric-dependent PBE0, 6 runs (99 atoms): 230 to 363 s each on 16 vCPUs (AMD EPYC).", "melt and quench of the insulator on the channel with PET-MAD, 10 runs (224 atoms): 849 to 2,322 s each on 16 vCPUs (AMD EPYC).", "r²SCAN relaxation of the stack in our DFT code, 10 runs (224 atoms): 417 to 1,387 s each on 16 vCPUs (Intel Xeon)."]}